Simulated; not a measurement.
{"formula": "YVO3", "space_group": "Pnma", "property": "barrier to an ion's migration", "of": {"ion": "Y", "charge": 3, "mechanism": "interstitial", "path": "the easiest"}, "method": {"name": "a search for hops in the learned potential PET-OMat, which gave no path to be calculated in r²SCAN+U (U = 1 eV on V)", "program": "UPET 0.3.1 and ASE 3.30", "known_error": "For insulators' own interstitials we have compared only four barriers with measurements, and plain r²SCAN was 0.2 to 0.4 eV too low for F in three fluorites, and 0.06 for Ag in AgBr; none of those tests was on a magnet."}, "notes": ["Within one search, any second potential only recalculates the energies, with no atom moved, and its figures aren't given here.", "The remaining notes are on the crystal's structure and ground state.", "In our tests on oxides, the gap in r²SCAN with a U missed measured ones by 0.5 eV on average, and was about as often too wide as too narrow.", "r²SCAN+U can choose the wrong magnetic order, or give one to a crystal that really has none."], "structure": {"cell": {"a": 5.683, "b": 7.534, "c": 5.273}, "sites": [["Y", "4c", 0.0711, 0.25, 0.4808], ["V", "4a", 0, 0, 0], ["O", "4c", 0.4559, 0.25, 0.6141], ["O", "8d", 0.189, 0.5567, 0.695]], "relaxed_in": "r²SCAN+U (U = 1 eV on V)", "starting_structure": "a measured one from the Crystallography Open Database"}, "values": {"barrier_eV": null}, "ground_state": {"method": "r²SCAN+U", "program": "dft", "energy_above_hull_meV_per_atom": 0, "magnetic_order": "ferromagnetic"}, "notes_on_the_results": {"notes": ["No barrier is given, since in the learned potential PET-OMat the extra Y takes a site of V and pushes that atom out, which would then move on in its place.", "The search ran in the learned potential PET-OMat, in a supercell of 80 atoms that repeats every 10.5 Å, with the crystal's lattice held. The interstitial and its saddles were then relaxed again in a cell of 320 atoms (15.5 Å), whose energies are given. The potential has no notion of charge.", "The interstitial can rest in several forms. The lowest turned up only along one of the paths, and is at (0.04, 0.02, 0.98), with 6 O at 2.10 to 2.29 Å and 1 V at 2.75 Å (1 atom of V has moved 2.5 Å). Form A, which is 0.93 eV higher, is at (0.22, 0.75, 0.37), with 4 O at 2.05 to 2.21 Å, 2 more O at 2.40 to 2.46 Å and 4 V at 2.66 to 3.10 Å. Form B, which is 1.85 eV higher, is at (0.13, 0.61, 0.48), with 4 O at 2.08 to 2.34 Å, 3 more O at 2.45 to 2.54 Å and 3 V at 2.64 to 3.02 Å.", "Energies are counted from the interstitial's lowest form. The interstitial's lowest hops are one from form B to form B, in which 2 atoms move together, by 2.73 and 2.73 Å, with its saddle at 2.00 eV; one from form B to form B, in which 2 atoms move together, by 2.73 and 1.56 Å, at 2.21 eV; one from form A to form B, in which 2 atoms move together, by 3.31 and 1.85 Å, at 2.48 eV; one from form A to form A, in which 2 atoms move together, by 3.43 and 1.85 Å, at 2.49 eV; one from form A to form B, in which 2 atoms move together, by 3.43 and 1.56 Å, at 2.52 eV in the smaller cell. A saddle that is given only for the smaller cell couldn't be followed into the larger. Of 23 candidate hops, 14 were followed to a saddle.", "As the potential relaxes them, without DFT, the hops that it followed to a saddle cross the crystal along b at 2.21 eV, which fails a check and may be far off. That figure doesn't count as a value. Halfway along, and roughly relaxed by the potential in the smaller cell, one hop whose saddle wasn't reached lies at 1.38 eV. The search broke down there, so that is no result. Its band had its highest image at 7.90 eV when given up, which is no result either. Every barrier, place, length and energy here, but the perfect crystal's, comes from structures that the learned potential relaxed and DFT didn't."]}, "run_times": {"this_property": ["The learned potential PET-OMat, relaxations and nudged elastic bands for an interstitial's hops, then single points of the smaller cell in MACE-MPA-0 (81 atoms, at least 14 paths, minima and saddles relaxed again with 321 atoms): 74 min on 16 vCPUs (AMD EPYC)."]}}